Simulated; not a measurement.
{"formula": "Ba2YGeSe5", "space_group": "Cmc2_1", "property": "relaxed structure and formation energy", "method": {"name": "r²SCAN+rVV10", "program": "dft", "known_error": "On compounds with a large volume per atom in our tests, it missed measured formation enthalpies by 0.06 eV per atom and volumes by 1.7% on average. Its competing phases and elements may have used one too. Put on one zero, their energies agreed within 0.13 meV per atom in nine of ten, but about one magnetic run in fifty ended in another state."}, "notes": ["A learned potential took the relaxation's first steps, and DFT finished it. No distortion of lower symmetry was looked for, except any that an order of spins or orbitals brings, so the crystal may be unstable against one.", "The hull is built from a list of measured and predicted phases of these elements, in the same method. Most of those were relaxed by a learned potential and then loosely by DFT, which in a few left the potential's cell as it was.", "In our tests the cohesive energies of 22 transition metals missed by 0.4 eV per atom on average, and a compound carries its elements' errors in proportion.", "The states at the Fermi level are averaged over about 0.1 eV.", "A label such as Ba1 counts that element's sites, in the structure's order.", "The formation energy is relative to bcc Ba, hcp Y (ferromagnetic in r²SCAN+rVV10, unlike the real metal; the moments lower that metal by about 40 meV per Y atom), diamond Ge and trigonal Se.", "Our list of phases has no other structure of this formula, so none was compared."], "structure": {"cell": {"a": 4.461, "b": 18.39, "c": 12.926}, "sites": [["Ba", "4a", 0, 0.1202, 0], ["Ba", "4a", 0, 0.1256, 0.3593], ["Y", "4a", 0, 0.2033, 0.6617], ["Ge", "4a", 0, 0.4453, 0.2525], ["Se", "4a", 0, 0.0407, 0.671], ["Se", "4a", 0, 0.3001, 0.0223], ["Se", "4a", 0, 0.3157, 0.3137], ["Se", "4a", 0, 0.3516, 0.6787], ["Se", "4a", 0, 0.5014, 0.4189]], "relaxed_in": "r²SCAN+rVV10", "before_relaxation": {"source": "a calculated one from the Alexandria database", "space_group": "Cmc2_1", "cell": {"a": 4.478, "b": 18.82, "c": 13.181}, "sites": [["Ba", "4a", 0, 0.1213, 0], ["Ba", "4a", 0, 0.1251, 0.3598], ["Y", "4a", 0, 0.2044, 0.6604], ["Ge", "4a", 0, 0.443, 0.2501], ["Se", "4a", 0, 0.0441, 0.6647], ["Se", "4a", 0, 0.2991, 0.0217], ["Se", "4a", 0, 0.3153, 0.3111], ["Se", "4a", 0, 0.3507, 0.6787], ["Se", "4a", 0, 0.4998, 0.4153]]}}, "values": {"formation_energy_eV_per_atom": -1.799, "energy_above_hull_meV_per_atom": 40, "cohesive_energy_eV_per_atom": 4.73, "band_gap_eV": 0.0, "states_at_fermi_level_per_eV_per_atom": 0.05, "unenhanced_sommerfeld_coefficient_mJ_per_K2_per_mol_of_atoms": 0.11, "density_g_per_cm3": 5.21, "volume_Å3_per_atom": 29.46, "magnetic_order": "none", "dimensions_of_bonding": 3, "is_polar": true, "nearest_neighbours_Å": {"Ge–Se": 2.39, "Y–Se": 2.74, "Ba–Se": 3.25}, "neighbours": {"Ba1 and Ba2": "8 Se at 3.25 to 3.91 Å [more Se from 4.32 Å]", "Y": "6 Se (1 at 2.74, 2 at 2.87 and 3 at 2.99 Å) [YSe₆ octahedron, angles 80 to 102°]", "Ge": "4 Se (1 at 2.39, 2 at 2.48 and 1 at 2.51 Å) [GeSe₄, with angles of 97, 103, 110 and 128°]", "Se1": "2 Ge at 2.48 Å (128° apart), 1 Y at 2.99 Å and 2 Ba at 3.69 and 3.91 Å", "Se2": "2 Y at 2.87 Å (102° apart) and 3 Ba (1 at 3.32 and 2 at 3.36 Å)", "Se3": "1 Ge at 2.51 Å, 2 Y at 2.99 Å and 3 Ba (2 at 3.49 and 1 at 3.55 Å)", "Se4": "1 Y at 2.74 Å and 4 Ba (2 at 3.25 and 2 at 3.26 Å)", "Se5": "1 Ge at 2.39 Å and 4 Ba (2 at 3.28 and 2 at 3.33 Å)"}, "shortest_distances_of_other_pairs_Å": {"Y–Ge": 3.72}, "lowest_mixture_of_other_formulas": [{"formula": "Ba2GeSe4", "space_group": "P2_1/m", "share_of_atoms": 0.583, "formation_energy_eV_per_atom": -1.604, "structure_is_from": "the Materials Project"}, {"formula": "BaY2Se4", "space_group": "Pnma", "share_of_atoms": 0.389, "formation_energy_eV_per_atom": -2.323, "structure_is_from": "the Materials Project"}, {"formula": "Ge", "share_of_atoms": 0.028}], "energy_above_that_mixture_meV_per_atom": 40}, "notes_on_the_results": {"notes": ["Through its 8 Se, Ba1 shares faces with 3 Ba, edges with 3 Ba, 3 Y and 2 Ge, and corners with 4 Ba, 3 Y and 2 Ge. Through its 8 Se, Ba2 shares faces with 3 Ba, edges with 3 Ba, 3 Y and 2 Ge, and corners with 4 Ba, 3 Y and 1 Ge. Through its 6 Se, Y shares edges with 6 Ba, 2 Y and 2 Ge, and corners with 6 Ba. Through its 4 Se, Ge shares edges with 4 Ba and 2 Y, and corners with 3 Ba and 2 Ge (Ge–Se–Ge 128°).", "No lower state came from starting with parallel spins."]}, "run_times": {"relaxation_and_ground_state": ["The learned potential PET-MAD, first guess at the structure, which DFT may not use (18 atoms): 19 s on 4 vCPUs (AMD EPYC).", "r²SCAN+rVV10 single point (18 atoms, 20 k-points, spin-polarised): 64 s on 4 vCPUs (AMD EPYC).", "r²SCAN+rVV10 single point, 4 runs (18 atoms): from 17 s (81 k-points, light settings) to 33 s (180 k-points) on 16 vCPUs (AMD EPYC), summing to 1.8 min.", "r²SCAN+rVV10 relaxation (18 atoms, 80 k-points, 7 steps): 50 s on 16 vCPUs (AMD EPYC).", "r²SCAN+rVV10 single point with band energies (18 atoms, 120 k-points, bands at 99 k-points): 62 s on 16 vCPUs (AMD EPYC).", "Together these used 64 vCPU-minutes."]}}